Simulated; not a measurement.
{"formula": "CsTlIBr", "space_group": "R3m", "property": "refractive index and optical absorption", "method": {"name": "r²SCAN with spin–orbit coupling, by independent particles, with the shift that would give HSE06's gap without the coupling, and without excitons, local fields or phonons", "program": "dft", "known_error": "In our tests it missed 15 measured gaps of compounds of Tl, Pb or Bi by 0.4 eV on average, mostly too low, and eight refractive indices were 4% too high."}, "notes": ["Each transition is smeared by 0.1 eV, which limits how well an onset is placed.", "In our tests on five halides of Tl or Pb, HSE06's gap with the coupling was 0.4 to 1.0 eV narrower than the measured one.", "The remaining notes are on the crystal's structure and ground state.", "Without spin–orbit coupling, the gap in r²SCAN+rVV10 of a halide of Tl or Pb is typically about 10% too narrow.", "With spin–orbit coupling a gap in r²SCAN+rVV10 is usually too narrow, so it needn't be nearer the real one than the gap without."], "structure": {"cell": {"a": 4.874, "c": 25.944}, "sites": [["Cs", "3a", 0, 0, 0], ["Tl", "3a", 0, 0, 0.157], ["I", "3a", 0, 0, 0.5688], ["Br", "3a", 0, 0, 0.7514]], "relaxed_in": "r²SCAN+rVV10", "starting_structure": "a calculated one from the Alexandria database"}, "values": {"refractive_index_at_long_wavelengths": 1.96, "electronic_permittivity": 3.85, "refractive_index_at_589_nm": 2.05, "refractive_index_at_589_nm_by_polarisation": {"across c": 2.04, "along c": 2.06}, "birefringence_at_long_wavelengths": 0.019, "birefringence_at_589_nm": 0.02, "abbe_number": 15, "onset_of_direct_absorption_at_1_per_μm_eV": 3.63, "onset_above_band_gap_eV": 0.12, "onset_of_direct_absorption_at_10_per_μm_eV": 4.14, "direct_absorption_at_589_nm_per_μm": 0, "efficiency_of_an_ideal_solar_cell_0.5_μm_thick_by_direct_absorption_percent": 0.8}, "ground_state": {"method": "r²SCAN+rVV10", "program": "dft", "energy_above_hull_meV_per_atom": 67, "magnetic_order": "none"}, "notes_on_the_results": {"notes": ["Every transition is moved up by 0.37 eV, which without the coupling would make the least direct gap 3.86 eV, as in HSE06. The coupling narrows r²SCAN's least direct gap by 0.32 eV, to 3.17 eV, which the shift makes 3.54 eV. It narrows r²SCAN's band gap by 0.35 eV, and the same change turns the 3.86 eV in HSE06 into 3.51 eV.", "The polarisations' onsets lie close together: their spread, from where one reaches 1 per μm to where all do, is 0.06 eV.", "Up to 11 eV, the mean ε₂, smoothed by 0.1 eV, has peaks of 4.5 at 4.5 eV, 5.8 at 6.2 eV and 2.8 at 8.5 eV.", "Without the coupling, by the same functional and shift, absorption would reach 1 per μm at 4.11 eV, which is 0.25 eV above its band gap of 3.86 eV; the spread between polarisations would be 0.48 eV; the index at 589 nm would be 2.01; the Abbe number would be 18.0; a film's efficiency would be 0.1%."]}, "run_times": {"this_property": ["r²SCAN single point, 2 runs (4 atoms): 4 s (50 k-points) and 8 s (256 k-points) on 4 vCPUs.", "r²SCAN single point with band energies, 2 runs (4 atoms, 50 k-points): 7 s (bands at 14 k-points) and 11 s (bands at 56 k-points) on 4 vCPUs (Intel Xeon).", "HSE06 single point with band energies (4 atoms, 32 k-points, bands at 2 k-points): 20 s on 16 vCPUs (Intel Xeon).", "r²SCAN+SOC single point with band energies (4 atoms, 50 k-points, with a search for the band edges over many further k-points): 10 s on 16 vCPUs (Intel Xeon).", "r²SCAN+SOC single point with independent-particle optics (4 atoms, 100 k-points, 12,500-point k-mesh for the optics, 106 bands): 6.4 min on 16 vCPUs (Intel Xeon).", "r²SCAN single point with independent-particle optics (4 atoms, 100 k-points, 12,500-point k-mesh for the optics, 53 bands): 95 s on 16 vCPUs (Intel Xeon).", "r²SCAN single point with independent-particle optics (4 atoms, 108 k-points, 53 bands, k·p interpolation between the k-points): 26 s on 4 vCPUs (Intel Xeon).", "Together these used 2.3 vCPU-hours."]}}